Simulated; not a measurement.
{"formula": "MnSnSbO6", "space_group": "C2/c", "property": "Mössbauer parameters", "of": {"nucleus": "119Sn"}, "method": {"name": "r²SCAN", "program": "dft", "known_error": "In our tests its isomer shifts missed 27 measured ones by 0.12 mm/s on average, and its splittings were typically a quarter off, and too large for tin(II)."}, "notes": ["The parameters are for atoms at rest. Velocities are for the γ ray of 23.87 keV. They are calculated without the U, on the structure and in the magnetic order that r²SCAN+U gave. The splitting has the sign of eQVzz, for the excited level's tabulated quadrupole moment Q of −132 mb (Stone, IAEA, INDC(NDS)-0833, 2021).", "The hyperfine field rests on the calculated magnetic order, leaves out its orbital and dipolar parts, and isn't given as a value. At Sb in Pd₂MnSb it was 15% too large (Phys. Rev. C 13, OSTI 7362589).", "The isomer shift is against CaSnO₃ or SnO₂, from the density at the nucleus by a straight line that is fitted to the measured shifts of 27 sites. How well it ranks similar crystals hasn't been tested.", "Spin–orbit coupling is left out, which can move the gradients at and beside Sn and Sb. In our tests it moved some heavy elements' by next to nothing, and Bi's in Bi₂Se₃ by over half.", "The gradients are those of the magnetic state, whose order, uneven filling of the orbitals or slight distortion can give a site a gradient or an asymmetry that the structure's symmetry forbids.", "The remaining notes are on the crystal's structure and ground state.", "In our tests on oxides, the gap in r²SCAN with a U missed measured ones by 0.5 eV on average, and was about as often too wide as too narrow.", "r²SCAN+U can choose the wrong magnetic order, or give one to a crystal that really has none.", "With a U, an order of the d orbitals can distort a crystal far more than it really does."], "caution": "The crystal's structure or ground state is in some doubt; see the notes after the results.", "structure": {"cell": {"a": 5.124, "b": 9.164, "c": 8.779, "beta": 91.16}, "sites": [["Mn", "4a", 0, 0, 0], ["Sn", "4e", 0, 0.3206, 0.25], ["Sb", "4e", 0, 0.6523, 0.25], ["O", "8f", 0.1684, 0.4939, 0.372], ["O", "8f", 0.1696, 0.191, 0.8679], ["O", "8f", 0.1745, 0.1509, 0.3766]], "relaxed_in": "r²SCAN+U (U = 1.7 eV on Mn)", "starting_structure": "a calculated one from the Alexandria database"}, "values": {"sites": {"Sn": {"isomer_shift_mm_per_s": 0.2, "quadrupole_splitting_mm_per_s": 1.15, "Vzz_1e21_V_per_m2": -12.9, "asymmetry": 0.67, "Vzz_axis": "towards a neighbouring O", "contact_hyperfine_field_T": null}}}, "ground_state": {"method": "r²SCAN+U", "program": "dft", "energy_above_hull_meV_per_atom": 140, "magnetic_order": "ferromagnetic"}, "notes_on_the_results": {"notes": ["At Sn the calculation gives a contact hyperfine field of +15.0 T, counted as positive along the crystal's net spin moment.", "By Löwdin's projections, Sn's valence shell holds 0.83 s and 1.47 p electrons, of which the p orbital along the axis of Vzz holds 0.50 electrons, and the two across it 0.48 each on average. These counts move charge from anions to cations, so they compare only between sites with like neighbours, and to about 0.03 electron. In our tests an imbalance of under 0.2 electron followed the gradient poorly. In a few test crystals an s electron was worth about +3.6 mm/s of shift, and a p electron −0.4.", "The remaining notes are on the crystal's structure and ground state.", "The crystal's relaxation began in space group P-31c with 18 atoms in the primitive cell, and didn't keep that symmetry.", "The electrons with a U may settle in several states, and this is the lowest that a search found in this cell."]}, "run_times": {"this_property": ["r²SCAN single point, 3 runs (36 atoms, spin-polarised): from 38 s (24 k-points) to 85 s (90 k-points) on 16 vCPUs (AMD EPYC), summing to 3.2 min.", "r²SCAN single point with electric field gradients (36 atoms, 90 k-points, spin-polarised): 63 s on 16 vCPUs (AMD EPYC).", "Together these used 67 vCPU-minutes."]}}